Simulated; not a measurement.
{"formula": "Ga3AlSe4", "space_group": "P6_3mc", "property": "band gap", "method": {"name": "HSE06, without phonons or spin–orbit coupling, but for the values that name the coupling", "program": "dft", "known_error": "In our tests on 150 semiconductors to which it gave 1 to 4 eV, HSE06 missed the measured gap by 0.3 eV on average, and was up to about 1 eV too narrow in ionic ones."}, "structure": {"cell": {"a": 3.752, "c": 32.324}, "sites": [["Ga", "2a", 0, 0, 0], ["Ga", "2a", 0, 0, 0.0752], ["Ga", "2b", "1/3", "2/3", 0.2487], ["Al", "2b", "1/3", "2/3", 0.3257], ["Se", "2a", 0, 0, 0.2125], ["Se", "2a", 0, 0, 0.3607], ["Se", "2b", "1/3", "2/3", 0.464], ["Se", "2b", "1/3", "2/3", 0.6109]], "relaxed_in": "r²SCAN+rVV10", "starting_structure": "a calculated one, made by putting other elements into a structure from the Materials Project or the Crystallography Open Database and relaxing it with the learned potential PET-OMat"}, "values": {"band_gap_eV": 1.83, "gap_type": "indirect", "valence_top_at": "Γ", "conduction_bottom_at": "M", "least_direct_gap_eV": 2.09, "least_direct_gap_at": "Γ", "band_gap_with_spin_orbit_eV": 1.81}, "ground_state": {"method": "r²SCAN+rVV10", "program": "dft", "energy_above_hull_meV_per_atom": 17, "band_gap_eV": 1.45, "magnetic_order": "none"}, "notes_on_the_results": {"notes": ["The gap with spin–orbit coupling is HSE06's, less the 0.02 eV that the coupling takes from the gap in r²SCAN on this structure."]}, "run_times": {"this_property": ["HSE06 single point with band energies (16 atoms, 49 k-points, bands at 6 k-points): 65 s on 16 vCPUs (AMD EPYC).", "r²SCAN single point, 2 runs (16 atoms): 15 s (36 k-points) and 39 s (200 k-points) on 4 vCPUs (AMD EPYC).", "r²SCAN single point with band energies (16 atoms, 36 k-points, bands at 42 k-points): 18 s on 16 vCPUs (AMD EPYC).", "r²SCAN single point with band energies, 2 runs (16 atoms, 36 k-points): 24 s (bands at 10 k-points) and 28 s (bands at 18 k-points) on 4 vCPUs (AMD EPYC).", "r²SCAN+SOC single point with band energies (16 atoms, 36 k-points, with a search for the band edges over many further k-points): 66 s on 16 vCPUs (AMD EPYC).", "Together these used 47 vCPU-minutes.", "Of these, the runs added for a study of the band edges with spin–orbit coupling (methods run: r²SCAN, r²SCAN+SOC) used 29 vCPU-minutes.", "A calculation may also rest on runs that weren't added for it."]}}